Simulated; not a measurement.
{"formula": "La8NSe4S3", "space_group": "R-3m", "property": "electric field gradients and quadrupole couplings", "method": {"name": "r²SCAN+rVV10", "program": "dft", "known_error": "In our tests on 74 crystals, 83 quadrupole couplings of various elements lay typically 10% from the measured ones, and within 25% four times in five, though small ones can be far off."}, "notes": ["The gradients are for atoms at rest. Vzz is the tensor's principal value of largest size. A coupling is the size of eQVzz/h, for the isotope's tabulated quadrupole moment Q (Stone, IAEA, INDC(NDS)-0833, 2021). A site's number counts its element's sites in the structure's order."], "caution": "Some of these results are doubtful; see the notes after them.", "values": {"sites": {"La1": {"Vzz_1e21_V_per_m2": 0.53, "asymmetry": 0.0, "isotope": "139La", "quadrupole_coupling_size_MHz": 2.64, "highest_NQR_line_MHz": 0.565}, "La2": {"Vzz_1e21_V_per_m2": 0.38, "asymmetry": 0.22, "isotope": "139La", "quadrupole_coupling_size_MHz": 1.89, "highest_NQR_line_MHz": 0.402}, "N": {"Vzz_1e21_V_per_m2": 0.19, "asymmetry": 0.0, "Vzz_axis": "along c", "isotope": "14N", "quadrupole_coupling_size_MHz": 0.094, "highest_NQR_line_MHz": 0.07}, "Se1": {"Vzz_1e21_V_per_m2": 0.86, "asymmetry": 0.0}, "Se2": {"Vzz_1e21_V_per_m2": 1.16, "asymmetry": 0.85}, "S": {"Vzz_1e21_V_per_m2": 0.36, "asymmetry": 0.57, "isotope": "33S", "quadrupole_coupling_size_MHz": 0.61, "highest_NQR_line_MHz": 0.321}}}, "structure": {"cell": {"a": 8.313, "c": 20.709}, "sites": [["La", "6c", 0, 0, 0.2553], ["La", "18h", 0.1546, 0.8454, 0.0729], ["N", "3a", 0, 0, 0], ["Se", "3b", 0, 0, 0.5], ["Se", "9d", 0.5, 0, 0.5], ["S", "9e", 0.5, 0, 0]], "relaxed_in": "r²SCAN+rVV10", "starting_structure": "a calculated one from the Alexandria database"}, "ground_state": {"method": "r²SCAN+rVV10", "program": "dft", "energy_above_hull_meV_per_atom": 22, "magnetic_order": "none"}, "notes_on_the_results": {"notes": ["At N, a coarser mesh of k-points changes the gradient by 7%.", "By Löwdin's projections, N's p orbital along the axis of Vzz holds 1.37 electrons, and the two across it 1.37 each on average. These counts move charge from anions to cations, so they compare only between sites with like neighbours, and to about 0.03 electron. In our tests an imbalance of under 0.2 electron followed the gradient poorly.", "At La1, La2, Se1, Se2 and S, a coarser mesh of k-points may change the gradient by up to a quarter, or by 0.04 × 10²¹ V/m² where it is small.", "Where the asymmetry is near 1, Vzz's sign and axis say little."]}, "run_times": {"this_property": ["r²SCAN+rVV10 single point with electric field gradients, 2 runs (16 atoms): 15 s (6×6×6 k-mesh) and 24 s (8×8×8 k-mesh) on 16 vCPUs (AMD EPYC).", "r²SCAN+rVV10 single point (16 atoms, 8×8×8 k-mesh): 36 s on 16 vCPUs (AMD EPYC).", "Together these used 20 vCPU-minutes."]}}